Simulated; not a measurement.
{"property": "capture of carriers at a defect's level", "host": "wurtzite AlN", "formula": "AlN", "space_group": "P6_3mc", "defect": "Li on a site of Al next to Zn on a site of Al", "symbol": "Li_Al–Zn_Al", "level": "(-2/-3)", "series": ["Capture at the levels of Li_Al–Zn_Al in wurtzite AlN", "Capture at the (-2/-3) level of Li_Al in wurtzite AlN, alone and with a neighbouring defect", "Capture at the (-2/-3) level of Zn_Al in wurtzite AlN, alone and with a neighbouring defect"], "method": "Every value is calculated by DFT, and not measured, in our plane-wave PAW DFT code. Each is under its method's name: the screened hybrid HSE06; DD-r²SCAN, which is r²SCAN with a share of 1/ε∞ = 0.236 of unscreened exact exchange; the middle-range hybrid HISS; or plain r²SCAN, whose gap is too narrow. The cell has 160 sites, on r²SCAN's lattice, with one mean-value k-point and smooth cutoffs centred on 480 eV (HSE06 and HISS) and 510 eV (DD-r²SCAN and r²SCAN). Each charge's start came from a search of many sites, shapes and spins in r²SCAN and HSE06, on an earlier build. HSE06 relaxed those starts. To find two states that a downhill path joins, one charge's structure is then given the other charge and relaxed. Each method relaxed both states at those spins, and followed each along the line through the minima, with closed shells kept unpolarised. Lower electronic states were searched for at both minima's structures, and not at the other points. The points take a looser SCF tolerance than the default, which moved a test's energy by under 0.2 meV. Where the carrier leaves its orbital on the defect, the difference of the two curves is extended as a straight line. Levels have Kumagai and Oba's correction (Phys. Rev. B 89, 195205), and count from that method's own band edges. The ions beyond the cell are added, as a second vibration that a point charge displaces, to the relaxation energies, Huang–Rhys factors, light, barriers and cross-sections. Cross-sections follow Alkauskas, Yan and Van de Walle (Phys. Rev. B 90, 075202), on each method's anharmonic curves. All take HSE06's electron–phonon coupling with the bands within 26 meV of the edge, uncorrected for the cell's charge, and a point charge's Sommerfeld factor at HSE06's harmonic mean mass. That analysis is by our own code. There is no spin–orbit coupling, dispersion term, vibrational entropy or narrowing of the gap by vibrations.", "lab_check": {"result": "This kind missed most of the marks that were set before it was compared with measurements. Only its levels passed. The figures are HSE06's, mostly for Si, Ge and GaN, and no gate oxide or silicon nitride was checked.", "levels": "Passed in HSE06 and DD-r²SCAN, and missed in the other two. 55 of 57 were found, and missed by 0.13 eV on average (10% of the gap), and by up to 0.67. DD-r²SCAN's missed by 0.13, HISS's by 0.18 and r²SCAN's by 0.28. Differences within a host missed by 0.14 eV, which is 90% of their mean size, though those over 0.2 eV had the right sign in 93% of pairs. The only three in oxides (Ga₂O₃ and ZnO) were all about 0.4 eV too shallow (34 to 71% of their depth). HSE06's gaps of GaN and AlN are 8% too narrow, and the other hybrids' 5 to 16% too wide. Oxides' gaps may be further off.", "relaxation_energies": "Missed. 20 were too large by 0.17 eV on average (53% of the measured mean), as an offset and not a factor, and the other hybrids' were larger still. In GaN about 0.07 eV of that comes from how the measured ones are defined. Changes within a host were good to 28%, and those over 0.1 eV had the right sign in 96% of pairs. Ten phonon energies were 37% too low, largely as they leave out the ions beyond the cell.", "light": "Missed. All 16 energies were too low, by 0.45 eV on average (17%; DD-r²SCAN's missed by 12% and HISS's by 11%) and by up to 1.3 in ZnO, though changes over 0.2 eV within a host all had the right sign. Ten widths in GaN were within 11% on average, but their order was unreliable.", "cross_sections": "Missed badly. 30 of 44 got a value. The 16 that release under three times their relaxation energy were off by a median factor of 10, and by up to 10⁵. The other 14 were off by a median factor of about 6,000, and by up to 10¹⁰ or more, nearly all too low, as were all 7 at attractive centres.", "barriers": "Missed. The cross-sections' own had a value for only 11, which missed by 0.02 eV on average, or as much as their size. Of the 16 classical barriers on the curves, 8 were under 0.1 eV, and the rest were 0.12 to 2.3 eV. So a high barrier or a small cross-section here doesn't show that the real capture is slow."}, "known_error": "A random sample, of 69 levels of 25 defects, was repeated in HSE06 in a cell about twice as large, at one k-point. In gaps over 2 eV the levels moved by 0.3% of the gap on average, the relaxation energies by 1.5% of their mean and the barriers by 5% of theirs. In narrower gaps those were 1.3%, 7% and 27%, the last mostly in a few cases. Cross-sections typically moved under twofold, but at worst by over 10⁵ (in Ge). By the later, fuller set of those repeats, about one in nine distances between the minima, and one in seven Huang–Rhys factors, moved by 10% or more. Searching 26 crossings in all coordinates changed their barriers by about 20% of their mean, and lowered 5 by over 0.1 eV. In a small cell, VASP's HSE06 repeated 172 sums of the two relaxation energies to 0.3% of their mean in the wider gaps, and to 0.5% in the narrower. In one more it ended in another electronic state, and was 55% higher. A barrier that rests on an extended curve is rough. Searching 61 defects again, with three times the random moves, found a lower state at 7 of their 183 stable charges (4%).", "definitions": "Q is the mass-weighted distance along the straight line from the higher charge's minimum (x = 0) to the lower's (x = 1). A charge's relaxation energy is its energy at the other's structure above its own minimum. Its phonon energy is from the cell's curvature along Q about that minimum, and its Huang–Rhys factor counts the phonons in its relaxation. A barrier on the curves is the least classical energy at which the two states meet, with the carrier at its band's edge. Tunnelling or a crossing off the line can make a real activation energy far lower, and a repulsive centre's field adds to it. Marcus's is (released − λ)²/4λ, for the mean relaxation energy λ, where the two are within twofold. A capture is inverted if it releases more than the final charge's relaxation energy. Light's energies are vertical ones, between the level and that band's edge. They're given where they lie in the gap and both charges keep the carrier on the defect, and don't show that it glows. A width is at half height, for a Gaussian. It takes one vibration along the line for all those in the cell, and so is narrower than they would give wherever soft and stiff ones both take part. A cross-section is for direct capture by many phonons alone, into one final structure, and is the coefficient over √(3kT/m), with the density-of-states mass. It leaves out capture through excited or hydrogen-like states, other vibrations, Auger capture and light, so a real one can be far larger. The carrier is taken to be in its band, though many oxides trap holes by themselves. A host's atom between the sites, with an empty site beside it, has sometimes just swung aside by about 1 Å, with its bonds whole. A small v is a vacancy.", "notes_with_values_in_HSE06_unless_they_name_another_method": ["Some of these results are doubtful; see the notes after them."], "band_gap_eV": {"HSE06": 5.59, "DD-r²SCAN": 6.65, "HISS": 6.62, "r²SCAN": 4.91}, "level_above_valence_band_eV": {"HSE06": 2.76, "DD-r²SCAN": 3.33, "HISS": 3.27, "r²SCAN": 2.29}, "distance_between_the_minima_u½Å": {"HSE06": 1.17, "DD-r²SCAN": 1.22, "HISS": 1.26, "r²SCAN": 1.02}, "longest_move_of_an_atom_Å": {"HSE06": 0.2, "DD-r²SCAN": 0.21, "HISS": 0.23, "r²SCAN": 0.17}, "part_of_each_relaxation_energy_from_ions_beyond_the_cell_eV": 0.2, "states": [{"charge": -2, "net_spin_μB": 1, "structure_in_HSE06": "One Li lies on a 4-fold site of Al, with 4 N at 1.96 to 2.27 Å. One Zn lies on a 4-fold site of Al, with 4 N at 1.98 to 2.06 Å. Those two atoms are 3.18 Å apart.", "relaxation_energy_eV": {"HSE06": 0.72, "DD-r²SCAN": 0.8, "HISS": 0.86, "r²SCAN": 0.56}, "phonon_energy_meV": {"HSE06": 56, "DD-r²SCAN": 58, "HISS": 58, "r²SCAN": 56}, "Huang_Rhys_factor": {"HSE06": 11.0, "DD-r²SCAN": 12.0, "HISS": 13.0, "r²SCAN": 8.2}}, {"charge": -3, "net_spin_μB": 0, "structure_in_HSE06": "One Li lies on a 4-fold site of Al, with 4 N at 2.00 to 2.05 Å. One Zn lies on a 4-fold site of Al, with 4 N at 1.94 to 2.10 Å. Those two atoms are 3.00 Å apart.", "relaxation_energy_eV": {"HSE06": 0.83, "DD-r²SCAN": 0.89, "HISS": 0.94, "r²SCAN": 0.7}, "phonon_energy_meV": {"HSE06": 64, "DD-r²SCAN": 65, "HISS": 65, "r²SCAN": 66}, "Huang_Rhys_factor": {"HSE06": 12.0, "DD-r²SCAN": 12.0, "HISS": 13.0, "r²SCAN": 9.4}}], "electron_capture": {"reaction": "Li_Al–Zn_Al(-2) + e⁻ → Li_Al–Zn_Al(-3)", "centre": "repulsive", "energy_released_eV": {"HSE06": 2.83, "DD-r²SCAN": 3.32, "HISS": 3.34, "r²SCAN": 2.61}, "Marcus's_barrier_eV": {"HSE06": 1.38, "DD-r²SCAN": 1.8, "HISS": 1.65, "r²SCAN": 1.55}, "emitted_light_eV": {"HSE06": 2.01, "DD-r²SCAN": 2.42, "HISS": 2.4, "r²SCAN": 1.91}, "its_width_at_0_K_eV": {"HSE06": 0.59, "DD-r²SCAN": 0.6, "HISS": 0.62, "r²SCAN": 0.56}, "absorbed_light_that_frees_the_carrier_eV": {"HSE06": 3.55, "DD-r²SCAN": 4.12, "HISS": 4.21, "r²SCAN": 3.18}, "doubts_on_the_cross_section": "In HSE06 the capture releases over three times its relaxation energy, where one vibration gives far too little, and other routes usually take over.", "direct_multiphonon_cross_section_at_300_K_cm²": {"HSE06": "under 1e-24", "DD-r²SCAN": "under 1e-24", "HISS": "under 1e-24", "r²SCAN": "under 1e-24"}, "in_HSE06": {"coupling_eV_per_u½Å": 0.0031, "coupling_taken_at": "Li_Al–Zn_Al(-3)", "Sommerfeld_factor_at_300_K": 0.00012}}, "hole_capture": {"reaction": "Li_Al–Zn_Al(-3) + h⁺ → Li_Al–Zn_Al(-2)", "centre": "attractive", "energy_released_eV": {"HSE06": 2.76, "DD-r²SCAN": 3.33, "HISS": 3.27, "r²SCAN": 2.29}, "barrier_rests_on_an_extended_curve_in": "HSE06 and DD-r²SCAN", "barrier_on_the_curves_eV": {"HSE06": "1.8 to over 2.5, by where the extension begins", "DD-r²SCAN": "over 2.5", "HISS": "not found, as too few points count", "r²SCAN": "not found, as too few points count"}, "Marcus's_barrier_eV": {"HSE06": 1.29, "DD-r²SCAN": 1.83, "HISS": 1.55, "r²SCAN": 1.09}, "emitted_light_eV": {"HSE06": 2.05, "DD-r²SCAN": 2.53, "HISS": 2.41, "r²SCAN": 1.73}, "its_width_at_0_K_eV": {"HSE06": 0.51, "DD-r²SCAN": 0.55, "HISS": 0.57, "r²SCAN": 0.45}, "absorbed_light_that_frees_the_carrier_eV": {"HSE06": 3.59, "DD-r²SCAN": 4.22, "HISS": 4.22, "r²SCAN": 2.99}, "doubts_on_the_cross_section": "An attractive centre often captures much faster through its hydrogen-like states.", "direct_multiphonon_cross_section_at_300_K_cm²": {"DD-r²SCAN": 2.3e-24}, "in_HSE06": {"coupling_eV_per_u½Å": 0.12, "coupling_taken_at": "Li_Al–Zn_Al(-2)", "Sommerfeld_factor_at_300_K": 47.0}}, "agreement_between_methods": {"the_level_lies": {"in the gap's lower half": "HSE06, HISS and r²SCAN", "in the gap's upper half": "DD-r²SCAN"}, "the_electron's_capture_is": {"inverted": "HSE06, DD-r²SCAN, HISS and r²SCAN"}, "the_hole's_capture_is": {"inverted": "HSE06, DD-r²SCAN, HISS and r²SCAN"}, "range_of_λ_among_the_hybrids_as_percent_of_its_mean": 16}, "atoms_in_HSE06": {"orbital_that_takes_the_carrier": "By Löwdin's projections at x = 0.5 and one k-point, which can make like atoms differ, it has 64% on N3 (mostly p) and 8% on N7 (mostly p), and 2% on the half of the atoms that is furthest from the defect.", "bonds_and_near_distances_that_change_most_Å_from_-2_to_-3": ["N3–Li1 2.272 → 2.002", "N1–Li1 1.960 → 2.048", "N3–Al2 1.846 → 1.778", "Al1–N3 1.846 → 1.778", "N2–Li1 1.978 → 2.044", "N4–Li1 1.982 → 2.048"], "columns": "atom | place at x = 0, in Å from the defect's middle | move to x = 1, in Å | moments at x = 0 and 1, in μB | Bader charges likewise", "nearest_atoms": ["Li1 | 0.78 0.45 -1.31 | 0.03 0.02 0.20 | 0.02 0.00 | 0.87 0.87", "N1 | -0.87 -0.50 -1.77 | 0.00 0.00 0.00 | 0.00 0.00 | -2.44 -2.44", "N2 | 2.46 -0.49 -1.75 | 0.02 -0.01 -0.03 | 0.03 0.00 | -2.43 -2.45", "N3 | 0.91 0.53 0.96 | 0.00 0.00 -0.07 | 0.66 0.00 | -1.68 -2.25", "N4 | 0.81 2.38 -1.75 | 0.00 0.02 -0.03 | 0.03 0.00 | -2.43 -2.45", "N5 | -2.41 0.54 0.71 | 0.00 0.00 0.01 | 0.00 0.00 | -2.32 -2.34", "N6 | -0.74 -2.36 0.71 | 0.00 0.00 0.00 | 0.00 0.00 | -2.32 -2.34", "N7 | -0.74 -0.43 3.37 | -0.02 -0.01 0.04 | 0.05 0.00 | -2.31 -2.36", "Al1 | 2.42 -0.46 1.33 | -0.07 0.04 0.00 | 0.03 0.00 | 2.48 2.48", "Al2 | 0.82 2.33 1.33 | 0.00 -0.08 0.00 | 0.03 0.00 | 2.48 2.48"]}, "curves_in_HSE06": {"columns": "x | Q in u½Å | the cell's energy in eV above its own minimum, of Li_Al–Zn_Al(-2) | of Li_Al–Zn_Al(-3). Brackets mark a point that the curve leaves out, as one charge's electrons are changing their state there or before it, and a dash one that wasn't obtained.", "points": ["-2.28 | -2.67 | 2.593 | 5.824", "-1.66 | -1.95 | 1.394 | 3.972", "-1.08 | -1.26 | 0.596 | 2.513", "-0.52 | -0.61 | 0.139 | 1.391", "0.00 | 0.00 | 0.000 | 0.626", "0.25 | 0.29 | 0.033 | 0.359", "0.50 | 0.59 | 0.131 | 0.163", "0.75 | 0.88 | 0.293 | 0.041", "1.00 | 1.17 | 0.516 | 0.000", "1.46 | 1.71 | (1.039) | 0.152", "1.91 | 2.24 | (1.630) | 0.621", "2.34 | 2.75 | – | 1.429", "2.76 | 3.24 | – | 2.641"]}, "host_crystal": {"primitive_cell_Å": ["3.1071 0.0000 0.0000", "-1.5536 2.6908 0.0000", "0.0000 0.0000 4.9789"], "supercell_matrix": [[-4, 0, 0], [1, -2, 2], [2, 5, 0]], "nearest_image_Å": 12.4, "means_over_directions_in_r²SCAN": {"optical_permittivity": 4.24, "static_permittivity": 8.23, "mean_longitudinal_optical_phonon_meV": 113}, "masses_of_one_band_and_valley_in_HSE06": {"electron": {"density_of_states": 0.3, "harmonic_mean": 0.3}, "hole": {"density_of_states": 1.6, "harmonic_mean": 0.64}}}, "notes_on_the_results": {"notes_with_values_in_HSE06_unless_they_name_another_method": ["This Li_Al–Zn_Al(-3) lies 0.06 eV above the lowest that was found at that charge. The level between the two charges' lowest states is at 2.70 eV from the valence band's edge.", "In the search for starts this pair at -2 and -3 lay above its separated parts at every Fermi level, so there it isn't bound, and would last only while they can't move.", "In HSE06 the range of the hole's barrier includes an extension from a point at which two orbitals seem to mix, which tends to be too high."]}, "run_times": ["HSE06 relaxation and search for lower electronic states in our DFT code, 3 runs (160 atoms): 20 to 25 s each on one H100.", "HSE06 in our DFT code: both charges' relaxations, the points of both curves, and the searches for lower electronic states (160 atoms): 117 s on one H100.", "HSE06 relaxation of the perfect supercell, and band edges in the primitive cell, in our DFT code (160 atoms): 16 s on one H200.", "HSE06 electron–phonon couplings with the band edges in our DFT code (160 atoms): 88 s on one H100.", "DD-r²SCAN in our DFT code: both charges' relaxations, the points of both curves, and the searches for lower electronic states (160 atoms): 148 s on one H100.", "DD-r²SCAN relaxation of the perfect supercell, and band edges in the primitive cell, in our DFT code (160 atoms): 17 s on one H200.", "HISS in our DFT code: both charges' relaxations, the points of both curves, and the searches for lower electronic states (160 atoms): 251 s on one H100.", "HISS relaxation of the perfect supercell, and band edges in the primitive cell, in our DFT code (160 atoms): 34 s on one H200.", "r²SCAN in our DFT code: both charges' relaxations, the points of both curves, and the searches for lower electronic states (160 atoms): 486 s on 32 vCPUs (AMD EPYC 9755).", "r²SCAN relaxation of the perfect supercell, and band edges in the primitive cell, in our DFT code (160 atoms): 12 s on one H200."]}